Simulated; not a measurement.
{"material": "Fdd2 PdF₄(110) on P4₂/nmc ZrO₂(101)", "family": "junctions of semiconductors and insulators", "design": {"substrate": "ZrO2 P4_2/nmc", "film": "PdF4", "fit": 1}, "method": "One abrupt interface between two stoichiometric slabs in vacuum, at 0 K, with the film strained to the substrate. Indices are on the axes of each space group's standard setting. Each crystal was relaxed beforehand in r²SCAN+rVV10 in VASP. The learned potential PET-MAD ranked its faces and endings, and with D3 chose the arrangement, and but for magnetic metals and some other magnets set the film's thinning and inner displacements and each slab's far face, which DFT holds as they are. r²SCAN+rVV10 in our DFT code (PAW, 480 eV, dipole correction) relaxed up to 6 Å on each side of the interface, and the same atoms of each slab alone, for up to three pairs of endings. The values are those of the pair with the highest work of separation less the cost of its two cuts, which is the potential's less what the bare slabs gain in DFT. Band edges are those of the unstrained bulk crystals in HSE06, plus any spin–orbit shift from r²SCAN in VASP, lined up by the atoms' potentials in each slab's middle, and followed to the interface along any field there.", "check_against_measurements": {"summary": "The valence offsets were compared with published measurements on 103 pairs, whatever face was measured, and the conduction offsets on 40, many of them derived from measured gaps. They were 0.91 and 0.93 eV off (root mean square). Half of the valence offsets were within 0.38 eV, but 19 missed by over 1 eV, and the worst by 3.9 eV. Sorted afterwards, those with a face that is said to be made neutral by a partly filled plane, or with a warning of a field, did no better than predicting no change, and those with a gap of over 6 eV were about 1.2 eV off. The work and the dipole are unchecked. About a fifth of the library was added after this comparison: most of its magnets, ordered alloys and semimetals, every crystal of over 24 atoms, and those with Pr, Nd or a noble gas.", "properties": {"valence offset": {"bar": "missed, with a mean error in a change of 0.92 eV, against a bar of 0.35 and 1.76 for predicting no change", "least_change_taken_as_resolved": "0.95 eV"}, "conduction offset": {"bar": "missed, with a mean error in a change of 0.70 eV, against a bar of 0.35 and 1.42 for predicting no change", "least_change_taken_as_resolved": "0.95 eV"}}}, "warnings": ["Nothing tests how far the two crystals would react in time, or whether this interface could be grown. Other faces, endings or oxygen contents can give very different values."], "caution": "Some of these results are doubtful; see the notes after them.", "substrate": {"formula": "ZrO2", "space_group": "P4_2/nmc", "lattice_lengths_A": [3.596, 3.596, 5.201], "face": "(101)", "cells_in_the_ending": 1, "outer_planes_before_relaxing": "O₂, Zr₂ at 0.9 Å, O₂ at 1.6 Å, O₂ at 3.1 Å", "on_the_relaxed_bare_face": "each element's outermost atom lies at a depth of 0.0 Å for O and 0.8 Å for Zr", "hse06_gap_eV": 5.69, "r2scan_rvv10_gap_without_spin_orbit_coupling_eV": 4.58, "spin_orbit_coupling_included": true, "bare_ionisation_energy_eV": 8.27, "bare_electron_affinity_eV": 2.57}, "film": {"formula": "PdF4", "space_group": "Fdd2", "lattice_lengths_A": [9.1, 9.437, 5.586], "face": "(110)", "cells_in_the_ending": 1, "outer_planes_before_relaxing": "F, F at 0.6 Å, Pd₂F₂ at 1.8 Å, F₂ at 2.1 Å (the cut goes through a plane of F₂, and leaves it partly filled, with F)", "on_the_relaxed_bare_face": "each element's outermost atom lies at a depth of 0.0 Å for F and 1.8 Å for Pd", "note": "The lattice lengths are the unstrained crystal's, and the bare levels the strained film's.", "hse06_gap_eV": 2.96, "r2scan_rvv10_gap_without_spin_orbit_coupling_eV": 1.27, "spin_orbit_coupling_included": true, "bare_ionisation_energy_eV": 10.84, "bare_electron_affinity_eV": 7.89}, "fit": "2 cells of PdF₄(110) on 3 of ZrO₂(101), with [1-10] along [10-1], in 68.2 Å² and 266 atoms; the film is strained by −3.4% and −3.5% in the plane and +2.2% along its normal", "values": {"valence_offset_eV": -0.51, "conduction_offset_eV": -3.24, "work_of_separation_J_per_m2": 1.21, "shortest_distance_across_A": 2.16, "interface_dipole_eV": 2.07, "alignment": "staggered (type II), with the lower conduction edge in PdF₄ and the higher valence edge in ZrO₂"}, "standard_errors": {}, "definitions": {"valence_offset_eV": "The film's valence edge less the substrate's.", "conduction_offset_eV": "The film's conduction edge less the substrate's.", "work_of_separation_J_per_m2": "The energy to part the interface into two relaxed slabs, with the film still strained.", "shortest_distance_across_A": "The shortest distance between an atom of the substrate and one of the film.", "interface_dipole_eV": "How far joining raises the film's levels against the substrate's, from where a common vacuum level puts them."}, "search": ["the learned potential PET-MAD, with D3's dispersion, relaxed 32 placings, and has a work of separation of 1.15 J/m² for this one", "ZrO₂ ends, before relaxing and in one cell of its face, in O₂, Zr₂ at 0.9 Å, O₂ at 1.6 Å, O₂ at 3.1 Å", "PdF₄ ends, before relaxing and in one cell of its face, in F, F at 0.6 Å, Pd₂F₂ at 1.8 Å, F₂ at 2.1 Å (the cut goes through a plane of F₂, and leaves it partly filled, with F)"], "other_endings": [], "bonding": "shortest distance across 2.16 Å (F–Zr, the film's atom first); contacts within 1.17 times their covalent radii and 0.7 Å of both atoms' shortest: F–Zr 5.9 per nm² at 2.16–2.46 Å", "structure": {"cell_A": [[0.0, 6.323, 0.0], [-10.788, 0.0, 0.0], [0.0, 0.0, 60.48]], "symbols": "O O Zr Zr O O O O Zr Zr O O O O Zr Zr O O O O Zr Zr O O O O Zr Zr O O O O Zr Zr O O O O Zr Zr O O O O Zr Zr O O O O Zr Zr O O O O Zr Zr O O O O Zr Zr O O O O Zr Zr O O O O Zr Zr O O O O Zr Zr O O O O Zr Zr O O O O Zr Zr O O O O Zr Zr O O O O Zr Zr O O O O Zr Zr O O O O Zr Zr O O O O Zr Zr O O F F F F Pd Pd F F F F F F F F Pd Pd F F F F F F F F Pd Pd F F F F F F F F Pd Pd F F F F F F F F Pd Pd F F F F F F F F Pd Pd F F F F F F F F Pd Pd F F F F F F F F Pd Pd F F F F F F F F Pd Pd F F F F F F F F Pd Pd F F F F F F F F Pd Pd F F F F F F F F Pd Pd F F F F F F F F Pd Pd F F F F F F F F Pd Pd F F F F", "substrate_atoms": 126, "positions_from_the_learned_potential_A": [[-5.41, 5.76, 7.88], [-7.19, 2.26, 8.1], [-7.17, 4.58, 8.83], [-5.4, 1.31, 8.71], [-5.39, 3.7, 9.4], [-7.2, 0.11, 9.66], [-5.4, 1.54, 10.8], [-7.19, 4.3, 11.06], [-7.19, 0.29, 11.71], [-5.39, 3.41, 11.66], [-5.39, 5.74, 12.28], [-7.19, 2.17, 12.56], [-5.39, 3.61, 13.75], [-7.19, 0.02, 14.04], [-7.19, 2.33, 14.63], [-5.39, 5.49, 14.63], [-5.39, 1.47, 15.22], [-7.19, 4.21, 15.52], [-5.39, 5.66, 16.7], [-7.19, 2.07, 17.0], [-7.19, 4.37, 17.59], [-5.39, 1.21, 17.59], [-5.39, 3.52, 18.18], [-7.19, 6.25, 18.48], [-5.39, 1.38, 19.66], [-7.19, 4.11, 19.96], [-7.19, 0.09, 20.55], [-5.39, 3.26, 20.55], [-5.39, 5.56, 21.14], [-7.19, 1.97, 21.44], [-5.45, 3.48, 22.58], [-7.25, 6.09, 22.85], [-7.13, 2.2, 23.52], [-5.4, 5.37, 23.52], [-5.38, 1.19, 23.64], [-7.2, 4.1, 24.42], [-5.41, 5.62, 25.58], [-6.93, 1.8, 25.69], [-7.17, 4.36, 26.46], [-5.29, 0.92, 26.9], [-5.48, 3.43, 27.06], [-7.2, 6.24, 27.32], [-1.82, 5.76, 7.88], [-3.59, 2.26, 8.1], [-3.58, 4.58, 8.83], [-1.8, 1.31, 8.71], [-1.79, 3.7, 9.4], [-3.6, 0.11, 9.66], [-1.8, 1.54, 10.8], [-3.59, 4.3, 11.06], [-3.59, 0.29, 11.71], [-1.8, 3.41, 11.66], [-1.8, 5.74, 12.28], [-3.6, 2.17, 12.56], [-1.8, 3.61, 13.75], [-3.6, 0.02, 14.04], [-3.6, 2.33, 14.63], [-1.8, 5.49, 14.63], [-1.8, 1.47, 15.22], [-3.6, 4.21, 15.52], [-1.8, 5.66, 16.7], [-3.6, 2.07, 17.0], [-3.6, 4.37, 17.59], [-1.8, 1.21, 17.59], [-1.8, 3.52, 18.18], [-3.6, 6.25, 18.48], [-1.8, 1.38, 19.66], [-3.6, 4.11, 19.96], [-3.6, 0.09, 20.55], [-1.8, 3.26, 20.55], [-1.8, 5.56, 21.14], [-3.6, 1.97, 21.44], [-1.8, 3.39, 22.61], [-3.54, 6.08, 22.85], [-3.61, 2.13, 23.54], [-1.78, 5.26, 23.46], [-1.81, 1.27, 24.15], [-3.73, 4.0, 24.39], [-1.87, 5.34, 25.44], [-3.79, 1.79, 25.73], [-3.62, 4.14, 26.43], [-1.81, 0.94, 26.38], [-1.85, 3.13, 26.92], [-3.5, 6.05, 27.21], [-9.01, 5.76, 7.88], [-10.79, 2.26, 8.1], [-10.77, 4.58, 8.83], [-8.99, 1.31, 8.71], [-8.98, 3.7, 9.4], [-0.01, 0.11, 9.66], [-8.99, 1.54, 10.8], [-10.78, 4.3, 11.06], [-10.79, 0.29, 11.71], [-8.99, 3.41, 11.66], [-8.99, 5.74, 12.28], [-0.0, 2.17, 12.56], [-8.99, 3.61, 13.75], [0.0, 0.02, 14.04], [0.0, 2.33, 14.63], [-8.99, 5.49, 14.63], [-8.99, 1.47, 15.22], [0.0, 4.21, 15.52], [-8.99, 5.66, 16.7], [0.0, 2.07, 17.0], [0.0, 4.37, 17.59], [-8.99, 1.21, 17.59], [-8.99, 3.52, 18.18], [0.0, 6.25, 18.48], [-8.99, 1.38, 19.66], [0.0, 4.11, 19.96], [0.0, 0.09, 20.55], [-8.99, 3.26, 20.55], [-8.99, 5.56, 21.14], [0.0, 1.97, 21.44], [-8.98, 3.43, 22.61], [-10.78, 6.15, 22.91], [-10.75, 2.13, 23.6], [-8.99, 5.3, 23.57], [-8.92, 1.3, 24.1], [-10.75, 3.98, 24.43], [-9.09, 5.55, 25.64], [-10.72, 1.71, 25.82], [-0.08, 4.22, 26.56], [-8.74, 1.17, 26.4], [-8.87, 3.28, 26.87], [-0.58, 5.95, 27.38], [-9.59, 2.66, 52.6], [-9.97, 5.46, 52.21], [-2.84, 1.1, 51.01], [-0.27, 1.17, 50.94], [-4.11, 2.42, 50.77], [-0.21, 5.59, 50.7], [-0.24, 3.68, 50.5], [-2.83, 3.73, 50.6], [-9.67, 5.75, 49.43], [-1.56, 5.74, 49.23], [-9.63, 2.13, 48.78], [-1.62, 2.12, 48.65], [-0.18, 4.13, 47.57], [-2.96, 4.17, 47.57], [-1.45, 5.44, 47.32], [-2.89, 2.27, 47.33], [-2.97, 0.37, 47.09], [-0.18, 0.43, 47.1], [-1.68, 2.42, 45.93], [-9.69, 2.41, 45.91], [-1.59, 5.15, 45.4], [-9.78, 5.14, 45.38], [-2.94, 0.78, 44.2], [-0.27, 0.88, 44.2], [-4.16, 2.15, 43.98], [-0.18, 5.31, 43.98], [-0.27, 3.41, 43.75], [-2.94, 3.52, 43.76], [-9.77, 5.46, 42.58], [-1.59, 5.46, 42.56], [-9.68, 1.87, 42.05], [-1.68, 1.86, 42.03], [-0.24, 3.82, 40.85], [-2.97, 3.93, 40.85], [-1.46, 5.19, 40.63], [-2.88, 2.03, 40.63], [-2.97, 0.13, 40.4], [-0.25, 0.24, 40.41], [-1.68, 2.19, 39.23], [-9.69, 2.18, 39.21], [-1.59, 4.92, 38.7], [-9.78, 4.91, 38.68], [-2.94, 0.55, 37.5], [-0.27, 0.65, 37.51], [-4.16, 1.92, 37.28], [-0.18, 5.07, 37.28], [-0.27, 3.18, 37.05], [-2.94, 3.29, 37.06], [-9.77, 5.23, 35.88], [-1.59, 5.23, 35.86], [-9.68, 1.64, 35.35], [-1.68, 1.63, 35.33], [-0.17, 3.65, 34.16], [-2.95, 3.76, 34.27], [-1.43, 4.97, 33.94], [-2.87, 1.87, 33.92], [-2.91, 6.29, 33.6], [-0.12, 6.22, 33.6], [-1.54, 2.02, 32.65], [-9.54, 1.52, 32.32], [-1.59, 4.61, 32.04], [-9.64, 4.36, 31.27], [-2.74, 1.05, 30.45], [-0.32, 6.12, 30.3], [-4.02, 2.39, 30.38], [-0.51, 4.16, 30.44], [-0.31, 2.19, 30.48], [-2.47, 3.68, 29.82], [-10.43, 3.84, 28.75], [-9.5, 0.98, 28.42], [-4.2, 2.66, 52.6], [-4.58, 5.46, 52.21], [-8.23, 1.1, 51.01], [-5.66, 1.17, 50.94], [-9.5, 2.42, 50.77], [-5.61, 5.59, 50.7], [-5.63, 3.68, 50.5], [-8.22, 3.73, 50.6], [-4.27, 5.75, 49.43], [-6.95, 5.74, 49.23], [-4.23, 2.13, 48.78], [-7.01, 2.12, 48.65], [-5.57, 4.13, 47.57], [-8.35, 4.17, 47.57], [-6.84, 5.44, 47.32], [-8.28, 2.27, 47.33], [-8.37, 0.37, 47.09], [-5.57, 0.43, 47.1], [-7.07, 2.42, 45.93], [-4.29, 2.41, 45.91], [-6.99, 5.15, 45.4], [-4.38, 5.14, 45.38], [-8.34, 0.78, 44.2], [-5.66, 0.88, 44.2], [-9.55, 2.15, 43.98], [-5.57, 5.31, 43.98], [-5.67, 3.41, 43.75], [-8.34, 3.52, 43.76], [-4.38, 5.46, 42.58], [-6.99, 5.46, 42.56], [-4.29, 1.87, 42.05], [-7.08, 1.86, 42.03], [-5.64, 3.82, 40.85], [-8.36, 3.93, 40.85], [-6.85, 5.19, 40.63], [-8.27, 2.03, 40.63], [-8.36, 0.13, 40.4], [-5.64, 0.24, 40.41], [-7.07, 2.19, 39.23], [-4.29, 2.18, 39.21], [-6.99, 4.92, 38.7], [-4.38, 4.91, 38.68], [-8.34, 0.55, 37.5], [-5.66, 0.65, 37.51], [-9.55, 1.92, 37.28], [-5.57, 5.07, 37.28], [-5.67, 3.18, 37.05], [-8.34, 3.29, 37.06], [-4.38, 5.23, 35.88], [-6.99, 5.23, 35.86], [-4.29, 1.64, 35.35], [-7.08, 1.63, 35.33], [-5.53, 3.59, 34.18], [-8.34, 3.61, 34.08], [-6.81, 4.9, 33.96], [-8.27, 1.69, 33.91], [-8.34, 6.11, 33.72], [-5.52, 6.21, 33.72], [-6.99, 1.79, 32.59], [-4.08, 2.48, 32.36], [-6.83, 4.66, 32.06], [-4.18, 5.23, 31.23], [-7.86, 6.06, 30.11], [-5.6, 1.2, 30.78], [-9.43, 1.06, 30.37], [-5.89, 5.56, 30.55], [-5.68, 3.64, 30.04], [-8.16, 2.39, 30.14], [-5.09, 6.04, 28.87], [-4.02, 2.06, 28.45]], "relaxed_positions_A": [[-5.41, 5.76, 7.88], [-7.19, 2.26, 8.1], [-7.17, 4.58, 8.83], [-5.4, 1.31, 8.71], [-5.39, 3.7, 9.4], [-7.2, 0.11, 9.66], [-5.4, 1.54, 10.8], [-7.19, 4.3, 11.06], [-7.19, 0.29, 11.71], [-5.39, 3.41, 11.66], [-5.39, 5.74, 12.28], [-7.19, 2.17, 12.56], [-5.39, 3.61, 13.75], [-7.19, 0.02, 14.04], [-7.19, 2.33, 14.63], [-5.39, 5.49, 14.63], [-5.39, 1.47, 15.22], [-7.19, 4.21, 15.52], [-5.39, 5.66, 16.7], [-7.19, 2.07, 17.0], [-7.19, 4.37, 17.59], [-5.39, 1.21, 17.59], [-5.39, 3.52, 18.18], [-7.19, 6.25, 18.48], [-5.39, 1.38, 19.66], [-7.19, 4.11, 19.96], [-7.19, 0.09, 20.55], [-5.39, 3.26, 20.55], [-5.39, 5.56, 21.14], [-7.19, 1.97, 21.44], [-5.39, 3.48, 22.63], [-7.26, 6.11, 22.9], [-7.13, 2.17, 23.52], [-5.39, 5.39, 23.53], [-5.37, 1.18, 23.59], [-7.2, 4.08, 24.44], [-5.38, 5.6, 25.62], [-6.89, 1.72, 25.62], [-7.13, 4.41, 26.47], [-5.33, 0.99, 26.94], [-5.49, 3.4, 27.08], [-7.18, 6.28, 27.34], [-1.82, 5.76, 7.88], [-3.59, 2.26, 8.1], [-3.58, 4.58, 8.83], [-1.8, 1.31, 8.71], [-1.79, 3.7, 9.4], [-3.6, 0.11, 9.66], [-1.8, 1.54, 10.8], [-3.59, 4.3, 11.06], [-3.59, 0.29, 11.71], [-1.8, 3.41, 11.66], [-1.8, 5.74, 12.28], [-3.6, 2.17, 12.56], [-1.8, 3.61, 13.75], [-3.6, 0.02, 14.04], [-3.6, 2.33, 14.63], [-1.8, 5.49, 14.63], [-1.8, 1.47, 15.22], [-3.6, 4.21, 15.52], [-1.8, 5.66, 16.7], [-3.6, 2.07, 17.0], [-3.6, 4.37, 17.59], [-1.8, 1.21, 17.59], [-1.8, 3.52, 18.18], [-3.6, 6.25, 18.48], [-1.8, 1.38, 19.66], [-3.6, 4.11, 19.96], [-3.6, 0.09, 20.55], [-1.8, 3.26, 20.55], [-1.8, 5.56, 21.14], [-3.6, 1.97, 21.44], [-1.8, 3.4, 22.62], [-3.51, 6.12, 22.86], [-3.66, 2.21, 23.51], [-1.79, 5.26, 23.4], [-1.81, 1.36, 24.21], [-3.61, 4.11, 24.43], [-1.92, 5.39, 25.54], [-3.89, 1.87, 25.67], [-3.69, 4.27, 26.51], [-2.02, 1.22, 26.31], [-1.9, 3.19, 26.89], [-3.49, 6.21, 27.2], [-9.01, 5.76, 7.88], [-10.79, 2.26, 8.1], [-10.77, 4.58, 8.83], [-8.99, 1.31, 8.71], [-8.98, 3.7, 9.4], [-0.01, 0.11, 9.66], [-8.99, 1.54, 10.8], [-10.78, 4.3, 11.06], [-10.79, 0.29, 11.71], [-8.99, 3.41, 11.66], [-8.99, 5.74, 12.28], [-0.0, 2.17, 12.56], [-8.99, 3.61, 13.75], [0.0, 0.02, 14.04], [0.0, 2.33, 14.63], [-8.99, 5.49, 14.63], [-8.99, 1.47, 15.22], [0.0, 4.21, 15.52], [-8.99, 5.66, 16.7], [0.0, 2.07, 17.0], [0.0, 4.37, 17.59], [-8.99, 1.21, 17.59], [-8.99, 3.52, 18.18], [0.0, 6.25, 18.48], [-8.99, 1.38, 19.66], [0.0, 4.11, 19.96], [0.0, 0.09, 20.55], [-8.99, 3.26, 20.55], [-8.99, 5.56, 21.14], [0.0, 1.97, 21.44], [-9.01, 3.41, 22.65], [-10.79, 6.18, 22.96], [-10.74, 2.12, 23.52], [-8.98, 5.28, 23.58], [-8.96, 1.29, 24.18], [-10.79, 3.97, 24.44], [-9.07, 5.44, 25.71], [-10.73, 1.83, 25.98], [0.17, 3.84, 26.51], [-8.69, 1.09, 26.39], [-8.72, 3.15, 26.96], [-0.9, 5.72, 26.51], [-9.81, 2.6, 52.44], [-10.19, 5.41, 52.06], [-3.06, 1.04, 50.86], [-0.49, 1.12, 50.79], [-4.33, 2.36, 50.62], [-0.43, 5.53, 50.55], [-0.46, 3.62, 50.35], [-3.04, 3.67, 50.45], [-9.88, 5.7, 49.28], [-1.78, 5.68, 49.08], [-9.84, 2.08, 48.63], [-1.83, 2.06, 48.5], [-0.39, 4.07, 47.42], [-3.17, 4.12, 47.42], [-1.67, 5.38, 47.16], [-3.1, 2.21, 47.17], [-3.19, 0.31, 46.94], [-0.4, 0.37, 46.95], [-1.9, 2.36, 45.77], [-9.9, 2.36, 45.75], [-1.81, 5.09, 45.24], [-9.99, 5.08, 45.22], [-3.16, 0.72, 44.05], [-0.49, 0.83, 44.05], [-4.37, 2.09, 43.82], [-0.4, 5.25, 43.82], [-0.49, 3.35, 43.6], [-3.16, 3.46, 43.6], [-9.99, 5.41, 42.43], [-1.81, 5.4, 42.4], [-9.9, 1.82, 41.9], [-1.9, 1.8, 41.87], [-0.46, 3.77, 40.7], [-3.18, 3.87, 40.7], [-1.68, 5.14, 40.48], [-3.09, 1.97, 40.48], [-3.19, 0.07, 40.25], [-0.46, 0.19, 40.25], [-1.9, 2.13, 39.08], [-9.9, 2.13, 39.06], [-1.81, 4.86, 38.55], [-9.99, 4.85, 38.53], [-3.16, 0.49, 37.35], [-0.49, 0.6, 37.35], [-4.37, 1.86, 37.13], [-0.4, 5.02, 37.13], [-0.49, 3.12, 36.9], [-3.16, 3.23, 36.91], [-9.99, 5.18, 35.73], [-1.81, 5.17, 35.71], [-9.9, 1.59, 35.2], [-1.9, 1.57, 35.18], [-0.39, 3.6, 34.01], [-3.17, 3.69, 34.1], [-1.65, 4.92, 33.78], [-3.11, 1.8, 33.8], [-3.14, 6.22, 33.47], [-0.36, 6.19, 33.46], [-1.83, 2.02, 32.48], [-9.78, 1.65, 32.2], [-1.8, 4.54, 31.87], [-9.83, 4.52, 31.25], [-3.03, 0.89, 30.62], [-0.6, 6.33, 30.31], [-4.36, 2.17, 30.45], [-0.65, 4.39, 30.28], [-0.55, 2.47, 30.18], [-2.32, 4.24, 29.33], [-10.46, 4.35, 28.6], [-9.73, 0.77, 28.25], [-4.41, 2.6, 52.44], [-4.79, 5.41, 52.06], [-8.45, 1.04, 50.86], [-5.88, 1.12, 50.79], [-9.72, 2.36, 50.62], [-5.82, 5.53, 50.55], [-5.85, 3.62, 50.35], [-8.44, 3.67, 50.45], [-4.49, 5.7, 49.28], [-7.17, 5.68, 49.08], [-4.45, 2.08, 48.63], [-7.23, 2.06, 48.5], [-5.79, 4.07, 47.42], [-8.57, 4.12, 47.42], [-7.06, 5.38, 47.16], [-8.5, 2.21, 47.17], [-8.58, 0.31, 46.94], [-5.79, 0.37, 46.95], [-7.29, 2.36, 45.77], [-4.51, 2.36, 45.75], [-7.2, 5.09, 45.24], [-4.6, 5.08, 45.22], [-8.55, 0.72, 44.05], [-5.88, 0.83, 44.05], [-9.77, 2.09, 43.82], [-5.79, 5.25, 43.82], [-5.88, 3.35, 43.6], [-8.55, 3.46, 43.6], [-4.59, 5.41, 42.43], [-7.21, 5.4, 42.4], [-4.51, 1.82, 41.9], [-7.29, 1.8, 41.87], [-5.85, 3.77, 40.7], [-8.58, 3.87, 40.7], [-7.07, 5.14, 40.48], [-8.49, 1.97, 40.48], [-8.58, 0.07, 40.25], [-5.86, 0.19, 40.25], [-7.29, 2.13, 39.08], [-4.51, 2.13, 39.06], [-7.2, 4.86, 38.55], [-4.6, 4.85, 38.53], [-8.55, 0.49, 37.35], [-5.88, 0.6, 37.35], [-9.77, 1.86, 37.13], [-5.79, 5.02, 37.13], [-5.88, 3.12, 36.9], [-8.55, 3.23, 36.91], [-4.59, 5.18, 35.73], [-7.21, 5.17, 35.71], [-4.51, 1.59, 35.2], [-7.29, 1.57, 35.18], [-5.79, 3.54, 34.08], [-8.58, 3.59, 33.99], [-7.05, 4.85, 33.82], [-8.5, 1.68, 33.76], [-8.55, 6.1, 33.51], [-5.76, 6.13, 33.52], [-7.23, 1.81, 32.44], [-4.49, 2.19, 32.41], [-7.09, 4.5, 31.93], [-4.39, 4.73, 31.13], [-7.84, 5.72, 29.78], [-5.92, 0.78, 30.79], [-9.65, 1.07, 30.25], [-6.07, 5.24, 30.41], [-6.0, 3.33, 29.96], [-8.26, 2.25, 29.93], [-5.14, 5.72, 28.81], [-4.15, 1.96, 28.51]], "largest_force_eV_per_A": 0.21}, "notes_on_the_results": {"warnings": ["Alone, the slab of PdF₄ has states deep in its gap, as a face that isn't fully reconstructed does. Its bare levels, the dipole and the work may therefore be far from a real surface's, and so may the line-up where the crystals hardly bond.", "The joined cell has next to no gap in r²SCAN, so the offsets depend on how the states there are filled.", "The joined cell has rearranged, moving an atom of O in ZrO₂ by 1.3 Å and an atom of F in PdF₄ by 1.7 Å, and another search could end elsewhere.", "The calculated cell of PdF₄ differs in shape from its measured one by over 5%, so the fit and the strains may not be the real crystal's."]}, "run_times": ["structure search with the learned potential PET-MAD and D3 (266 atoms): 1,514 s on 16 vCPUs (AMD EPYC).", "r²SCAN+rVV10 potentials and edges of a bulk crystal in our DFT code, 2 runs (6 to 10 atoms): 4 to 9 s each on 16 vCPUs (AMD EPYC).", "HSE06 band edges of a bulk crystal in our DFT code, 2 runs (6 to 10 atoms): 6 to 19 s each on 16 vCPUs (AMD EPYC, Intel Xeon).", "r²SCAN+rVV10 relaxation of a slab in our DFT code, 4 runs (126 to 266 atoms): 115 to 3,708 s each on 16 vCPUs (AMD EPYC).", "r²SCAN+rVV10 single point of a slab in our DFT code, 3 runs (126 to 266 atoms): 66 to 490 s each on 16 vCPUs (AMD EPYC)."]}